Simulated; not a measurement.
{"formula": "Ga2Al2Sb2O9", "space_group": "Pbam", "property": "refractive index and optical absorption", "method": {"name": "r²SCAN by independent particles, moved to HSE06's gap, without excitons, local fields, phonons or spin–orbit coupling", "program": "dft", "known_error": "In our tests on 54 crystals with direct gaps over 1.2 eV, it missed the refractive index measured below the gap by 3% on average, while Abbe numbers were about a quarter too high, and absorption near the edge was often only half the measured."}, "notes": ["If p, d or f levels of Sb form a band edge, spin–orbit coupling mixes them, which can brighten a weak or forbidden transition, though not one that parity forbids, and can shrink the spread between polarisations.", "The onsets share the error of HSE06's gap. In our tests on 31 oxides and halides of Zn, Cd, Ga, In, Ge, Sn or Sb, HSE06's gap was nearly always narrower than the measured one, by 0.55 eV on average.", "Coordinates of k are in the reciprocal axes of the conventional cell.", "The remaining notes are on the crystal's structure and ground state.", "The gap in r²SCAN is typically 20 to 30% too narrow, by our tests."], "structure": {"cell": {"a": 7.917, "b": 8.019, "c": 5.738}, "sites": [["Ga", "4g", 0.155, 0.3372, 0], ["Al", "4e", 0, 0, 0.2419], ["Sb", "4h", 0.1801, 0.6673, 0.5], ["O", "2c", 0, 0.5, 0], ["O", "4g", 0.1234, 0.904, 0], ["O", "4h", 0.1365, 0.919, 0.5], ["O", "8i", 0.1399, 0.1956, 0.2581]], "relaxed_in": "r²SCAN", "starting_structure": "a guess, made by putting other elements into another crystal's structure, and relaxing or resizing it with learned potentials"}, "values": {"refractive_index_at_long_wavelengths": 1.95, "electronic_permittivity": 3.8, "refractive_index_at_589_nm": 1.99, "refractive_index_at_589_nm_by_polarisation": {"along a": 1.98, "along b": 2.01, "along c": 1.99}, "birefringence_at_long_wavelengths": 0.021, "birefringence_at_589_nm": 0.026, "abbe_number": 30, "onset_of_direct_absorption_at_1_per_μm_eV": 4.6, "onset_above_band_gap_eV": 0.64, "onset_of_direct_absorption_at_10_per_μm_eV": 5.0, "direct_absorption_at_589_nm_per_μm": 0, "efficiency_of_an_ideal_solar_cell_0.5_μm_thick_by_direct_absorption_percent": 0.0}, "ground_state": {"method": "r²SCAN", "program": "dft", "energy_above_hull_meV_per_atom": 0, "magnetic_order": "none"}, "notes_on_the_results": {"notes": ["Every transition is moved up by 0.79 eV, which makes the least direct gap 4.11 eV, as in HSE06. The band gap in HSE06 is 3.97 eV, and without phonons nothing is absorbed between the two.", "The transition across r²SCAN's least direct gap, at the zone-boundary point k = (0, 0, 0.5), is forbidden or nearly so: its Kane energy 2|p|²/m is under 0.01 eV. The first transition at that point whose mean Kane energy is 1 eV or more lies 0.49 eV higher.", "Direct absorption that is under 1 per μm, but can still matter in a thick piece, begins at the least direct gap of 4.11 eV.", "Some polarisation reaches 1 per μm at 4.55 eV, and at 4.85 eV all of them do, a spread of 0.29 eV. By axis, it is first reached at 4.77 eV along a, 4.85 eV along b and 4.55 eV along c.", "Up to 11 eV, the mean ε₂, smoothed, has a peak of 5.5 at 6.3 eV."]}, "run_times": {"this_property": ["HSE06 single point with band energies (30 atoms, 16 k-points, bands at 1 k-point): 34 s on 16 vCPUs (AMD EPYC).", "r²SCAN single point with independent-particle optics, 2 runs (30 atoms, 48 k-points): 38 s (1 k-point for the optics, 45 empty bands) and 13 min (82 empty bands) on 4 vCPUs (AMD EPYC).", "Together these used 63 vCPU-minutes."]}}